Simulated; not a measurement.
{"formula": "CePd2GeSi", "space_group": "I4mm", "property": "plasma frequency and Fermi velocity", "method": {"name": "r²SCAN", "program": "The DFT code and BoltzTraP2 26.3.1", "known_error": "In our tests on 28 metals, its plasma frequencies missed the measured ones by 13% in the median and were mostly too high, most of all in the magnets Fe and FeSn, at 1.7 and 2.6 times the measured."}, "notes": ["BoltzTraP2 interpolated the bands from 7448 irreducible k-points. The sums over the Fermi surface are at 300 K, without spin–orbit coupling, averaged over magnetic domains. The plasma frequency is Drude's, unscreened. All electrons are taken to have one mean free path λ, which isn't calculated. Correlations that make electrons heavier are left out.", "These are the figures of the magnetic order that is given, and can change much with that order.", "Where Ce's 4f states lie at the Fermi level, their correlation can make the real velocity and plasma frequency far lower.", "The remaining notes are on the crystal's structure and ground state.", "r²SCAN leaves the 4f electron of trivalent Ce at the Fermi level, which can make an insulator a metal. A partly filled 4f shell has several states in r²SCAN, and a calculation can end in one that is up to 0.1 eV per atom above the lowest.", "r²SCAN can give a metal moments that are too large, or that the real one lacks, and can choose the wrong order."], "structure": {"cell": {"a": 4.289, "c": 9.989}, "sites": [["Ce", "2a", 0, 0, 0], ["Pd", "4b", 0, 0.5, 0.2449], ["Ge", "2a", 0, 0, 0.3841], ["Si", "2a", 0, 0, 0.6258]], "relaxed_in": "r²SCAN", "starting_structure": "a calculated one from the Materials Project"}, "values": {"plasma_frequency_eV": 3.65, "rms_fermi_velocity_1e5_m_per_s": 4.06, "resistivity_times_mean_free_path_1e-16_ohm_m2": 16.5, "lowest_plasma_frequency_eV": 3.27, "highest_plasma_frequency_eV": 4.32, "resistivity_times_mean_free_path_along_best_axis_1e-16_ohm_m2": 12.3, "resistivity_times_mean_free_path_along_worst_axis_1e-16_ohm_m2": 20.0}, "ground_state": {"method": "r²SCAN", "program": "dft", "energy_above_hull_meV_per_atom": 0, "magnetic_order": "antiferromagnetic"}, "notes_on_the_results": {"notes": ["The plasma frequency is 3.27 eV in the ab plane and 4.32 along c, with a root mean square of 3.65. On their own k-mesh, these sums have 0.57 states per eV and atom at the Fermi level.", "The resistivity times λ is 20.0 × 10⁻¹⁶ Ω m² in the ab plane and 12.3 along c, with a harmonic mean of 16.5."]}, "run_times": {"this_property": ["r²SCAN single point with band energies, 24 runs (10 atoms, 512 k-points, spin-polarised): from 49 s (bands at 594 k-points) to 2.2 min (bands at 423 k-points) on 16 vCPUs, summing to 38 min.", "BoltzTraP2, band interpolation and Boltzmann transport, 4 runs (10 atoms): from 7 s (14 bands, 134 irreducible k-points) to 28 s (18 bands, 2,378 irreducible k-points) on 4 vCPUs (AMD EPYC), summing to 54 s.", "BoltzTraP2, band interpolation and Boltzmann transport (10 atoms, 16 bands, 7,448 irreducible k-points): 2.3 min on 32 vCPUs (Intel Xeon).", "Together these used 11 vCPU-hours."]}}